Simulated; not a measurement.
{"series": "Capture at the levels of Mg_Al–Mg_Al in α-Al₂O₃", "what_changes": "the charge", "about": "These values are gathered from the members' own records, and the series may have further members that aren't given here. A pair of members is compared in the methods that have both. The methods disagree on it if two put it in opposite orders, each by more than any stated margin, and it's otherwise too close to tell if one is within that margin. Signs are counted likewise. A percentage is null where the mean size is within the margin. Agreement between methods doesn't show that they're right.", "quantities": [{"quantity": "the level above the valence band, in eV", "methods_and_checks": ["DFT, in supercells of 120 to 224 sites, with the screened hybrid HSE06, r²SCAN with 1/ε∞ of exact exchange (DD-r²SCAN), the middle-range hybrid HISS and plain r²SCAN. Each has its own band edges and its own curves, along the line between the two charges' minima. A small v is a vacancy. HSE06's levels passed their lab check, missing 55 measured ones, mostly in Si, Ge and GaN, by 0.13 eV on average (10% of the gap), while HISS's and r²SCAN's failed it. HSE06's differences within a host missed by 0.14 eV, nearly their own mean size, its only three in oxides were about 0.4 eV too shallow, and no gate oxide or silicon nitride was checked."], "members": [{"member": "(+1/0)", "note": "Its own record has further notes.", "HSE06": 0.19, "DD-r²SCAN": 1.15, "HISS": 0.61}, {"member": "(0/-1)", "note": "Its own record has further notes.", "HSE06": 0.86, "DD-r²SCAN": 1.89, "HISS": 1.34, "r²SCAN": 0.31}, {"member": "(-1/-2)", "note": "Its own record has further notes.", "HSE06": 1.34, "DD-r²SCAN": 2.39, "HISS": 1.85, "r²SCAN": 0.77}], "agreement": {"margin": 0.03, "all methods": {"on_each_member's_sign": {"agree": 3, "disagree": 0}, "on_each_pair's_order": {"agree": 3, "disagree": 0}}, "DD-r²SCAN against HSE06": {"on_each_member's_sign": {"agree": 3, "disagree": 0}, "on_each_pair's_order": {"agree": 3, "disagree": 0}, "mean_difference": 1.01, "mean_absolute_difference_as_percent_of_the_mean_size": 127.2, "mean_absolute_difference_in_changes_between_members_as_percent_of_their_mean_size": 7.8}, "HISS against HSE06": {"on_each_member's_sign": {"agree": 3, "disagree": 0}, "on_each_pair's_order": {"agree": 3, "disagree": 0}, "mean_difference": 0.47, "mean_absolute_difference_as_percent_of_the_mean_size": 59.0, "mean_absolute_difference_in_changes_between_members_as_percent_of_their_mean_size": 7.8}, "r²SCAN against HSE06": {"on_each_member's_sign": {"disagree": 0}, "on_each_pair's_order": {"disagree": 0}, "mean_difference": -0.56, "mean_absolute_difference_as_percent_of_the_mean_size": 50.9, "mean_absolute_difference_in_changes_between_members_as_percent_of_their_mean_size": 4.2}}}, {"quantity": "the mean of the two charges' relaxation energies, in eV", "methods_and_checks": ["DFT, in supercells of 120 to 224 sites, with the screened hybrid HSE06, r²SCAN with 1/ε∞ of exact exchange (DD-r²SCAN), the middle-range hybrid HISS and plain r²SCAN. Each has its own band edges and its own curves, along the line between the two charges' minima. A small v is a vacancy. These missed their lab check: 20 in HSE06, mostly in GaN, were too large by 0.17 eV on average (53% of their mean), as an offset and not a factor, though changes within a host were good to 28%."], "members": [{"member": "(+1/0)", "note": "Its own record has further notes. HSE06's, DD-r²SCAN's and HISS's rest on an extended curve.", "HSE06": 1.19, "DD-r²SCAN": 1.6, "HISS": 1.57}, {"member": "(0/-1)", "note": "Its own record has further notes. HSE06's and HISS's rest on an extended curve.", "HSE06": 1.11, "DD-r²SCAN": 1.54, "HISS": 1.56, "r²SCAN": 0.54}, {"member": "(-1/-2)", "note": "Its own record has further notes. HSE06's and r²SCAN's rest on an extended curve.", "HSE06": 1.26, "DD-r²SCAN": 1.56, "HISS": 1.55, "r²SCAN": 0.62}], "agreement": {"margin": 0.03, "all methods": {"on_each_member's_sign": {"agree": 3, "disagree": 0}, "on_each_pair's_order": {"agree": 0}}, "DD-r²SCAN against HSE06": {"on_each_member's_sign": {"agree": 3, "disagree": 0}, "mean_difference": 0.38, "mean_absolute_difference_as_percent_of_the_mean_size": 32.0, "mean_absolute_difference_in_changes_between_members_as_percent_of_their_mean_size": 86.7}, "HISS against HSE06": {"on_each_member's_sign": {"agree": 3, "disagree": 0}, "on_each_pair's_order": {"agree": 0, "disagree": 0, "too_close_to_tell": 3}, "mean_difference": 0.373, "mean_absolute_difference_as_percent_of_the_mean_size": 31.5, "mean_absolute_difference_in_changes_between_members_as_percent_of_their_mean_size": 106.7}, "r²SCAN against HSE06": {"on_each_member's_sign": {"disagree": 0}, "on_each_pair's_order": {"disagree": 0}, "mean_difference": -0.605, "mean_absolute_difference_as_percent_of_the_mean_size": 51.1, "mean_absolute_difference_in_changes_between_members_as_percent_of_their_mean_size": 46.7}}}, {"quantity": "the classical barrier to capturing a hole, in eV, where the level is in the gap and the curves give one under 2.5", "methods_and_checks": ["DFT, in supercells of 120 to 224 sites, with the screened hybrid HSE06, r²SCAN with 1/ε∞ of exact exchange (DD-r²SCAN), the middle-range hybrid HISS and plain r²SCAN. Each has its own band edges and its own curves, along the line between the two charges' minima. A small v is a vacancy. These missed their lab check: half of 16 in HSE06 were 0.12 to 2.3 eV where the measured activation energy is under 0.09, so a high one doesn't show that the real capture is slow."], "members": [{"member": "(+1/0)", "note": "Its own record has further notes. HSE06's and DD-r²SCAN's rest on an extended curve.", "DD-r²SCAN": 0.02}, {"member": "(0/-1)", "note": "Its own record has further notes. HSE06's, DD-r²SCAN's and HISS's rest on an extended curve.", "HSE06": 0.01, "DD-r²SCAN": 0.05, "HISS": 0.0, "r²SCAN": 0.02}, {"member": "(-1/-2)", "note": "Its own record has further notes. HSE06's, DD-r²SCAN's, HISS's and r²SCAN's rest on an extended curve.", "HSE06": 0.02, "HISS": 0.02, "r²SCAN": 0.02}]}]}